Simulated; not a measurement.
{"formula": "Sr2Au3P", "space_group": "Fmmm", "property": "relaxed structure and formation energy", "method": {"name": "r²SCAN", "program": "dft", "known_error": "On alloys and other crystals with few anions or none in our tests, it missed measured formation enthalpies by 0.05 eV per atom and volumes by 1.5% on average. Its competing phases and elements may have used any of our builds. Put on one zero, their energies agreed within 0.13 meV per atom in nine of ten, but about one magnetic run in fifty ended in another state."}, "notes": ["A learned potential took the relaxation's first steps, and DFT finished it. No distortion of lower symmetry was looked for, except any that an order of spins or orbitals brings, so the crystal may be unstable against one.", "The values with spin–orbit coupling rest on a further run, with no atom moved. All the others leave it out.", "The hull is built from a list of measured and predicted phases of these elements, in the same method. Most of those were relaxed by a learned potential and then loosely by DFT, which in a few left the potential's cell as it was.", "In our tests the cohesive energies of 22 transition metals missed by 0.4 eV per atom on average, and a compound carries its elements' errors in proportion.", "The states at the Fermi level are averaged over about 0.1 eV.", "A label such as Sr1 counts that element's sites, in the structure's order.", "The formation energy is relative to fcc Sr (ferromagnetic in r²SCAN, unlike the real metal; the moments lower that metal by about 8 meV per Sr atom), fcc Au and black P (measured enthalpies usually start from red P or else from white P, which lies higher).", "Our list of phases has no other structure of this formula, so none was compared."], "structure": {"cell": {"a": 8.15, "b": 9.074, "c": 15.831}, "sites": [["Sr", "8f", 0.25, 0.25, 0.25], ["Sr", "8g", 0.2356, 0, 0], ["Au", "8i", 0, 0, 0.1744], ["Au", "16m", 0, 0.2341, 0.4127], ["P", "8i", 0, 0, 0.334]], "relaxed_in": "r²SCAN", "before_relaxation": {"source": "a calculated one from the Alexandria database", "space_group": "Fmmm", "cell": {"a": 8.202, "b": 9.182, "c": 15.956}, "sites": [["Sr", "8f", 0.25, 0.25, 0.25], ["Sr", "8g", 0.2358, 0, 0], ["Au", "8i", 0, 0, 0.1751], ["Au", "16m", 0, 0.2342, 0.4123], ["P", "8i", 0, 0, 0.3344]]}}, "values": {"formation_energy_eV_per_atom": -0.88, "energy_above_hull_meV_per_atom": 42, "cohesive_energy_eV_per_atom": 3.75, "band_gap_eV": 0.0, "states_at_fermi_level_per_eV_per_atom": 0.35, "unenhanced_sommerfeld_coefficient_mJ_per_K2_per_mol_of_atoms": 0.82, "density_g_per_cm3": 9.04, "volume_Å3_per_atom": 24.39, "magnetic_order": "none", "formation_energy_with_spin_orbit_eV_per_atom": -0.884, "band_gap_with_spin_orbit_eV": 0.0, "states_at_fermi_level_with_spin_orbit_per_eV_per_atom": 0.37, "dimensions_of_bonding": 3, "is_polar": false, "nearest_neighbours_Å": {"Au–P": 2.46, "Sr–Au": 3.28}, "neighbours": {"Sr1": "8 Au (4 at 3.28 and 4 at 3.29 Å) and 4 P at 3.33 Å", "Sr2": "10 Au (4 at 3.33, 2 at 3.36 and 4 at 3.38 Å), 2 P at 3.40 Å and 1 Sr at 3.84 Å", "Au1": "1 P at 2.53 Å, 2 Au at 2.78 Å and 6 Sr (4 at 3.28 and 2 at 3.36 Å)", "Au2": "1 P at 2.46 Å, 2 Au at 2.76 and 2.78 Å and 6 Sr (2 at 3.29, 2 at 3.33 and 2 at 3.38 Å)", "P": "3 Au (2 at 2.46 and 1 at 2.53 Å) and 6 Sr (4 at 3.33 and 2 at 3.40 Å)"}, "lowest_mixture_of_other_formulas": [{"formula": "SrAu2", "space_group": "Imma", "share_of_atoms": 0.5, "formation_energy_eV_per_atom": -0.793, "structure_is_from": "the Materials Project"}, {"formula": "SrAuP", "space_group": "P6_3/mmc", "share_of_atoms": 0.5, "formation_energy_eV_per_atom": -1.051, "structure_is_from": "the Materials Project"}], "energy_above_that_mixture_meV_per_atom": 42}, "notes_on_the_results": {"notes": ["Through its 4 P, Sr1 shares edges with 4 Sr, and corners with 12 Sr (Sr–P–Sr 85 to 134°). Through its 2 P, Sr2 shares an edge with 1 Sr, and corners with 8 Sr (Sr–P–Sr 85 to 134°). That count leaves out Au.", "No lower state came from starting with parallel spins."]}, "run_times": {"relaxation_and_ground_state": ["The learned potential PET-MAD, first guess at the structure, which DFT may not use (12 atoms): 9 s on 4 vCPUs (AMD EPYC).", "r²SCAN single point, 5 runs (12 atoms): from 16 s (128 k-points, light settings) to 27 s (128 k-points, spin-polarised, light settings) on 4 vCPUs, summing to 1.8 min.", "r²SCAN relaxation (12 atoms, 128 k-points, 6 steps): 15 s on 16 vCPUs (AMD EPYC).", "r²SCAN single point with band energies (12 atoms, 189 k-points, bands at 137 k-points): 17 s on 16 vCPUs (AMD EPYC).", "r²SCAN single point with density of states (12 atoms, 75 k-points, 600-point k-mesh for the density of states): 14 s on 16 vCPUs (AMD EPYC).", "r²SCAN+SOC single point with density of states (12 atoms, 75 k-points, 600-point k-mesh for the density of states): 37 s on 16 vCPUs (AMD EPYC).", "Together these used 30 vCPU-minutes."]}}